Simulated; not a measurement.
{"formula": "SrGe2P2", "space_group": "R-3m", "property": "band gap", "method": {"name": "HSE06, without phonons or spin–orbit coupling, but for the values that name the coupling", "program": "dft", "known_error": "In our tests on 27 semiconductors to which it gave under 1 eV, HSE06 missed the measured gap by 0.2 eV on average."}, "notes": ["The change that spin–orbit coupling makes to the gap is from HSE06 made self-consistent with it.", "Coordinates of k are in the reciprocal axes of the conventional cell."], "caution": "Some of these results are doubtful; see the notes after them.", "structure": {"cell": {"a": 3.878, "c": 25.159}, "sites": [["Sr", "3a", 0, 0, 0], ["Ge", "6c", 0, 0, 0.2067], ["P", "6c", 0, 0, 0.4144]], "relaxed_in": "r²SCAN+rVV10", "starting_structure": "a calculated one from the Alexandria database"}, "values": {"band_gap_eV": 0.05, "gap_type": "indirect", "valence_top_at": "Γ", "conduction_bottom_at": "zone-boundary point k = (0.5, 0, 0.5)", "least_direct_gap_eV": 0.2, "least_direct_gap_at": "Γ", "band_gap_with_spin_orbit_eV": 0.05, "least_direct_gap_with_spin_orbit_eV": 0.19}, "ground_state": {"method": "r²SCAN+rVV10", "program": "dft", "energy_above_hull_meV_per_atom": 123, "band_gap_eV": 0.0, "magnetic_order": "none"}, "notes_on_the_results": {"notes": ["In so narrow a gap the coupling may have inverted the bands, which this calculation doesn't check.", "The remaining notes are on the crystal's structure and ground state.", "Another structure of this formula, one built by analogy with a form of BaGe₂P₂, in space group P4_2mc, lies 103 meV per atom below the crystal.", "The ground state's bands, in r²SCAN+rVV10, touch or overlap only slightly, and that functional can close a real gap."]}, "run_times": {"this_property": ["HSE06 single point with band energies, 4 runs (5 atoms, 196 k-points): from 17 s to 23 s (both of those: bands at 3 k-points) on 16 vCPUs (AMD EPYC), summing to 75 s.", "r²SCAN+SOC single point with band energies (5 atoms, 338 k-points, with a search for the band edges over many further k-points): 7 s on 16 vCPUs (AMD EPYC).", "HSE06+SOC single point with band energies, 4 runs (5 atoms, 196 k-points): from 82 s (bands at 1 k-point) to 2.1 min (bands at 7 k-points) on 16 vCPUs (AMD EPYC), summing to 6.4 min.", "r²SCAN single point, 2 runs (5 atoms): 5 s (100 k-points) and 8 s (968 k-points) on 4 vCPUs (AMD EPYC).", "r²SCAN single point with band energies, 2 runs (5 atoms, 400 k-points): 7 s (bands at 9 k-points) and 11 s (bands at 276 k-points) on 4 vCPUs (AMD EPYC).", "r²SCAN single point with band energies (5 atoms, 400 k-points, bands at 713 k-points): 7 s on 16 vCPUs (AMD EPYC).", "Together these used 2.1 vCPU-hours."]}}